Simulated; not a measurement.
{"formula": "Ta3WS8", "space_group": "Imm2", "property": "magnetic moments under pressure", "method": {"name": "r²SCAN+rVV10, from cells of slightly less and more volume with the shape and atoms relaxed, at 0 K", "program": "dft", "known_error": "In our tests of r²SCAN on three strongly magnetic metals, the net moment's fall with pressure was within 12% of the measured one in two of them, but three times too small in YFe₂, and in 29 crystals whose d ln m/d ln V was 1 or more, another meta-GGA found no magnetic order in half, and typically differed by a factor of two in the rest."}, "notes": ["Its molecules, chains or layers are only weakly bound to one another, so the modulus, and any slope per GPa, is rough.", "The values leave out spin–orbit coupling.", "The remaining notes are on the crystal's structure and ground state.", "The magnetic orders were compared without spin–orbit coupling, which is strong on Ta, and can change which is lowest.", "r²SCAN+rVV10 can give a metal moments that are too large, or that the real one lacks, and can choose the wrong order."], "structure": {"cell": {"a": 3.291, "b": 24.381, "c": 5.705}, "sites": [["Ta", "2a", 0, 0, 0], ["Ta", "4d", 0, 0.2499, 0.0033], ["W", "2b", 0, 0.5, 0.008], ["S", "4d", 0, 0.0622, 0.3424], ["S", "4d", 0, 0.1858, 0.6714], ["S", "4d", 0, 0.3143, 0.6717], ["S", "4d", 0, 0.4365, 0.3342]], "relaxed_in": "r²SCAN+rVV10", "starting_structure": "a calculated one from the Materials Project"}, "values": {"log_moment_slope_with_log_volume": 0.52, "hydrostatic_bulk_modulus_GPa": 37.8}, "ground_state": {"method": "r²SCAN+rVV10", "program": "dft", "energy_above_hull_meV_per_atom": 7, "magnetic_order": "antiferromagnetic"}, "notes_on_the_results": {"notes": ["With 2% less and more volume (steps of 0.02 in ln V), and the shape and atoms relaxed, in the same magnetic order, the pressure changes by +0.85 and −0.66 GPa, which is a bulk modulus of 37.8 GPa. Each 1% of volume changes a by 0.10%, b by 0.80% and c by 0.10%.", "The integral of the spin density's size, which is 0.11 μB per atom, changes by −1.18% when squeezed and by +0.89% when stretched, so d ln m/d ln V is 0.52.", "The remaining notes are on the crystal's structure and ground state.", "Spin–orbit coupling takes the ground state's density of states at the Fermi level from 0.21 to 0.26 per eV per atom."]}, "run_times": {"this_property": ["r²SCAN+rVV10 relaxation in a fixed cell, 7 runs (24 atoms, 225 k-points, spin-polarised): from 4.1 min (3 steps) to 8.0 min (5 steps) on 16 vCPUs (Intel Xeon), summing to 43 min."]}}